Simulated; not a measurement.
{"formula": "BaZnV2O7", "space_group": "P2_1/c", "property": "infrared spectrum", "method": {"name": "r²SCAN, from the harmonic vibrations at Γ and the Born charges", "program": "dft", "known_error": "In our tests of r²SCAN on 200 measured infrared and Raman lines of 41 crystals, half of the frequencies were within 1.6% and nine in ten within 7%, soft ones worst, but no intensity was compared with a measurement."}, "notes": ["By symmetry, the optical modes are 33Ag + 33Bg, seen in Raman spectra alone; and 32Au + 31Bu, seen in infrared spectra alone.", "Only a few kinds of bond are examined in naming a mode's motion, so it may also stretch others.", "The lines are at their harmonic, transverse frequencies. Stability away from Γ wasn't calculated. Intensities are areas, averaged over directions and for a mole of the formula as it's written. A relative one has the largest as 100, and is null where symmetry forbids the line. Brackets give the direction of the field that is absorbed. Only the main shares of the kinetic energy are given.", "The remaining notes are on the crystal's structure and ground state.", "In our tests on thirteen oxides of pentavalent V, the gap in r²SCAN was from 13% narrower than the measured one to 30% wider, and more often wider."], "caution": "The crystal's structure or ground state is in some doubt; see the notes after the results.", "structure": {"cell": {"a": 5.561, "b": 15.182, "c": 8.762, "beta": 122.33}, "sites": [["Ba", "4e", 0.069, 0.2161, 0.353], ["Zn", "4e", 0.0728, 0.5494, 0.867], ["V", "4e", 0.4161, 0.0631, 0.2134], ["V", "4e", 0.4165, 0.6323, 0.6668], ["O", "4e", 0.2185, 0.1421, 0.7099], ["O", "4e", 0.2222, 0.5534, 0.1311], ["O", "4e", 0.2397, 0.053, 0.3216], ["O", "4e", 0.2694, 0.7156, 0.5234], ["O", "4e", 0.2976, 0.6369, 0.808], ["O", "4e", 0.312, 0.5268, 0.5581], ["O", "4e", 0.3495, 0.1616, 0.1201]], "relaxed_in": "r²SCAN", "starting_structure": "a calculated one from the Materials Project"}, "values": {"infrared_active_lines": 63, "strongest_line_cm-1": 772, "its_intensity_km_per_mol": 1321, "total_intensity_km_per_mol": 7667, "highest_polar_longitudinal_frequency_cm-1": 990, "lines": [{"frequency_cm-1": 30, "symmetry": "Au (∥ b)", "relative_intensity": 0, "raman_active": false, "kinetic_energy": "Ba 48%, O 20%, Zn 19%"}, {"frequency_cm-1": 36, "symmetry": "Ag", "relative_intensity": null, "raman_active": true, "kinetic_energy": "Ba 47%, O 30%, V 18%"}, {"frequency_cm-1": 37, "symmetry": "Bg", "relative_intensity": null, "raman_active": true, "kinetic_energy": "Ba 56%, O 19%, Zn 16%"}, {"frequency_cm-1": 39, "symmetry": "Ag", "relative_intensity": null, "raman_active": true, "kinetic_energy": "Ba 64%, O 17%"}, {"frequency_cm-1": 55, "symmetry": "Au (∥ b)", "relative_intensity": 0, "raman_active": false, "kinetic_energy": "O 40%, V 28%, Zn 18%"}, {"frequency_cm-1": 57, "symmetry": "Ag", "relative_intensity": null, "raman_active": true, "kinetic_energy": "Ba 45%, Zn 24%, O 19%"}, {"frequency_cm-1": 62, "symmetry": "Au (∥ b)", "relative_intensity": 0, "raman_active": false, "kinetic_energy": "O 33%, V 31%, Zn 23%", "motion": "shifts V₂O₇ groups"}, {"frequency_cm-1": 67, "symmetry": "Bg", "relative_intensity": null, "raman_active": true, "kinetic_energy": "Ba 35%, O 25%, Zn 20%"}, {"frequency_cm-1": 69, "symmetry": "Bu (⊥ b)", "relative_intensity": 4, "raman_active": false, "kinetic_energy": "Ba 59%, O 24%"}, {"frequency_cm-1": 79, "symmetry": "Bu (⊥ b)", "relative_intensity": 2, "raman_active": false, "kinetic_energy": "Ba 38%, Zn 34%, O 20%"}, {"frequency_cm-1": 83, "symmetry": "Ag", "relative_intensity": null, "raman_active": true, "kinetic_energy": "O 34%, Zn 26%, Ba 26%"}, {"frequency_cm-1": 83, "symmetry": "Au (∥ b)", "relative_intensity": 0, "raman_active": false, "kinetic_energy": "Ba 70%, O 19%"}, {"frequency_cm-1": 86, "symmetry": "Bg", "relative_intensity": null, "raman_active": true, "kinetic_energy": "Ba 39%, O 30%, Zn 19%"}, {"frequency_cm-1": 87, "symmetry": "Bu (⊥ b)", "relative_intensity": 2, "raman_active": false, "kinetic_energy": "O 31%, Ba 28%, V 21%"}, {"frequency_cm-1": 96, "symmetry": "Bg", "relative_intensity": null, "raman_active": true, "kinetic_energy": "Ba 41%, O 33%, V 17%"}, {"frequency_cm-1": 96, "symmetry": "Au (∥ b)", "relative_intensity": 0, "raman_active": false, "kinetic_energy": "Zn 38%, O 35%, Ba 18%"}, {"frequency_cm-1": 97, "symmetry": "Ag", "relative_intensity": null, "raman_active": true, "kinetic_energy": "O 44%, V 20%, Ba 19%"}, {"frequency_cm-1": 99, "symmetry": "Bg", "relative_intensity": null, "raman_active": true, "kinetic_energy": "O 37%, V 27%, Ba 22%"}, {"frequency_cm-1": 100, "symmetry": "Bu (⊥ b)", "relative_intensity": 1, "raman_active": false, "kinetic_energy": "Ba 71%"}, {"frequency_cm-1": 105, "symmetry": "Ag", "relative_intensity": null, "raman_active": true, "kinetic_energy": "Ba 44%, O 31%, V 20%"}, {"frequency_cm-1": 109, "symmetry": "Au (∥ b)", "relative_intensity": 5, "raman_active": false, "kinetic_energy": "O 41%, Ba 33%, V 21%"}, {"frequency_cm-1": 109, "symmetry": "Bg", "relative_intensity": null, "raman_active": true, "kinetic_energy": "O 50%, Zn 20%, Ba 18%"}, {"frequency_cm-1": 110, "symmetry": "Bu (⊥ b)", "relative_intensity": 0, "raman_active": false, "kinetic_energy": "O 57%, V 23%"}, {"frequency_cm-1": 117, "symmetry": "Ag", "relative_intensity": null, "raman_active": true, "kinetic_energy": "O 49%, Zn 23%, Ba 21%"}, {"frequency_cm-1": 124, "symmetry": "Bu (⊥ b)", "relative_intensity": 0, "raman_active": false, "kinetic_energy": "O 44%, V 23%, Zn 19%"}, {"frequency_cm-1": 125, "symmetry": "Bg", "relative_intensity": null, "raman_active": true, "kinetic_energy": "Ba 50%, O 19%, Zn 16%"}, {"frequency_cm-1": 128, "symmetry": "Au (∥ b)", "relative_intensity": 0, "raman_active": false, "kinetic_energy": "O 60%, Zn 22%"}, {"frequency_cm-1": 128, "symmetry": "Bu (⊥ b)", "relative_intensity": 3, "raman_active": false, "kinetic_energy": "O 59%, V 21%, Zn 16%"}, {"frequency_cm-1": 132, "symmetry": "Ag", "relative_intensity": null, "raman_active": true, "kinetic_energy": "O 53%, V 36%"}, {"frequency_cm-1": 133, "symmetry": "Bg", "relative_intensity": null, "raman_active": true, "kinetic_energy": "O 39%, V 31%, Zn 20%"}, {"frequency_cm-1": 140, "symmetry": "Au (∥ b)", "relative_intensity": 7, "raman_active": false, "kinetic_energy": "O 57%, Ba 27%"}, {"frequency_cm-1": 143, "symmetry": "Bu (⊥ b)", "relative_intensity": 5, "raman_active": false, "kinetic_energy": "O 72%"}, {"frequency_cm-1": 143, "symmetry": "Ag", "relative_intensity": null, "raman_active": true, "kinetic_energy": "O 36%, V 26%, Zn 20%"}, {"frequency_cm-1": 146, "symmetry": "Bg", "relative_intensity": null, "raman_active": true, "kinetic_energy": "O 47%, V 35%", "motion": "shifts V₂O₇ groups"}, {"frequency_cm-1": 149, "symmetry": "Ag", "relative_intensity": null, "raman_active": true, "kinetic_energy": "O 40%, Zn 34%, V 25%"}, {"frequency_cm-1": 149, "symmetry": "Au (∥ b)", "relative_intensity": 2, "raman_active": false, "kinetic_energy": "O 44%, Ba 25%, Zn 22%"}, {"frequency_cm-1": 153, "symmetry": "Bg", "relative_intensity": null, "raman_active": true, "kinetic_energy": "O 55%, Zn 29%"}, {"frequency_cm-1": 157, "symmetry": "Ag", "relative_intensity": null, "raman_active": true, "kinetic_energy": "O 62%, Zn 23%"}, {"frequency_cm-1": 161, "symmetry": "Bu (⊥ b)", "relative_intensity": 13, "raman_active": false, "kinetic_energy": "O 50%, Zn 23%, V 22%"}, {"frequency_cm-1": 162, "symmetry": "Au (∥ b)", "relative_intensity": 0, "raman_active": false, "kinetic_energy": "O 59%, V 21%, Zn 18%"}, {"frequency_cm-1": 166, "symmetry": "Bg", "relative_intensity": null, "raman_active": true, "kinetic_energy": "O 61%, Zn 17%, V 16%"}, {"frequency_cm-1": 176, "symmetry": "Bu (⊥ b)", "relative_intensity": 5, "raman_active": false, "kinetic_energy": "O 62%, Zn 19%, V 17%", "motion": "bends V₂O₇ groups"}, {"frequency_cm-1": 182, "symmetry": "Au (∥ b)", "relative_intensity": 0, "raman_active": false, "kinetic_energy": "O 60%, V 20%, Zn 20%"}, {"frequency_cm-1": 186, "symmetry": "Ag", "relative_intensity": null, "raman_active": true, "kinetic_energy": "O 59%, Zn 28%"}, {"frequency_cm-1": 187, "symmetry": "Bg", "relative_intensity": null, "raman_active": true, "kinetic_energy": "O 55%, Zn 26%"}, {"frequency_cm-1": 190, "symmetry": "Bu (⊥ b)", "relative_intensity": 4, "raman_active": false, "kinetic_energy": "O 70%, Zn 17%", "motion": "bends V₂O₇ groups"}, {"frequency_cm-1": 192, "symmetry": "Bg", "relative_intensity": null, "raman_active": true, "kinetic_energy": "O 83%", "motion": "bends V₂O₇ groups"}, {"frequency_cm-1": 192, "symmetry": "Au (∥ b)", "relative_intensity": 0, "raman_active": false, "kinetic_energy": "O 70%, Zn 15%"}, {"frequency_cm-1": 197, "symmetry": "Ag", "relative_intensity": null, "raman_active": true, "kinetic_energy": "O 71%, Zn 16%", "motion": "bends V₂O₇ groups"}, {"frequency_cm-1": 217, "symmetry": "Bu (⊥ b)", "relative_intensity": 2, "raman_active": false, "kinetic_energy": "O 81%", "motion": "bends V₂O₇ groups"}, {"frequency_cm-1": 228, "symmetry": "Bg", "relative_intensity": null, "raman_active": true, "kinetic_energy": "O 73%, V 22%", "motion": "bends V₂O₇ groups"}, {"frequency_cm-1": 228, "symmetry": "Au (∥ b)", "relative_intensity": 0, "raman_active": false, "kinetic_energy": "O 68%, V 19%", "motion": "bends V₂O₇ groups"}, {"frequency_cm-1": 235, "symmetry": "Ag", "relative_intensity": null, "raman_active": true, "kinetic_energy": "O 71%, V 23%", "motion": "bends V₂O₇ groups"}, {"frequency_cm-1": 235, "symmetry": "Bu (⊥ b)", "relative_intensity": 5, "raman_active": false, "kinetic_energy": "O 67%, V 23%", "motion": "bends V₂O₇ groups"}, {"frequency_cm-1": 240, "symmetry": "Ag", "relative_intensity": null, "raman_active": true, "kinetic_energy": "O 56%, V 28%, Zn 16%", "motion": "bends V₂O₇ groups"}, {"frequency_cm-1": 244, "symmetry": "Au (∥ b)", "relative_intensity": 0, "raman_active": false, "kinetic_energy": "O 71%", "motion": "bends V₂O₇ groups"}, {"frequency_cm-1": 244, "symmetry": "Bg", "relative_intensity": null, "raman_active": true, "kinetic_energy": "O 62%, Zn 18%, V 16%", "motion": "bends V₂O₇ groups"}, {"frequency_cm-1": 247, "symmetry": "Bg", "relative_intensity": null, "raman_active": true, "kinetic_energy": "O 82%", "motion": "bends V₂O₇ groups"}, {"frequency_cm-1": 252, "symmetry": "Au (∥ b)", "relative_intensity": 0, "raman_active": false, "kinetic_energy": "O 66%, V 20%", "motion": "bends V₂O₇ groups"}, {"frequency_cm-1": 252, "symmetry": "Bu (⊥ b)", "relative_intensity": 6, "raman_active": false, "kinetic_energy": "O 62%, V 23%", "motion": "bends V₂O₇ groups"}, {"frequency_cm-1": 253, "symmetry": "Ag", "relative_intensity": null, "raman_active": true, "kinetic_energy": "O 89%", "motion": "bends V₂O₇ groups"}, {"frequency_cm-1": 269, "symmetry": "Au (∥ b)", "relative_intensity": 0, "raman_active": false, "kinetic_energy": "O 71%, V 16%", "motion": "bends V₂O₇ groups"}, {"frequency_cm-1": 274, "symmetry": "Bu (⊥ b)", "relative_intensity": 3, "raman_active": false, "kinetic_energy": "O 68%, Zn 20%", "motion": "bends V₂O₇ groups"}, {"frequency_cm-1": 275, "symmetry": "Ag", "relative_intensity": null, "raman_active": true, "kinetic_energy": "O 67%, Zn 17%, V 16%", "motion": "bends V₂O₇ groups"}, {"frequency_cm-1": 275, "symmetry": "Bg", "relative_intensity": null, "raman_active": true, "kinetic_energy": "O 71%, Zn 23%", "motion": "bends V₂O₇ groups"}, {"frequency_cm-1": 284, "symmetry": "Au (∥ b)", "relative_intensity": 0, "raman_active": false, "kinetic_energy": "O 67%, V 26%", "motion": "bends V₂O₇ groups"}, {"frequency_cm-1": 285, "symmetry": "Bu (⊥ b)", "relative_intensity": 1, "raman_active": false, "kinetic_energy": "O 74%, V 21%", "motion": "bends V₂O₇ groups"}, {"frequency_cm-1": 290, "symmetry": "Bg", "relative_intensity": null, "raman_active": true, "kinetic_energy": "O 53%, V 41%", "motion": "bends V₂O₇ groups"}, {"frequency_cm-1": 292, "symmetry": "Ag", "relative_intensity": null, "raman_active": true, "kinetic_energy": "O 68%, V 29%", "motion": "bends V₂O₇ groups"}, {"frequency_cm-1": 315, "symmetry": "Au (∥ b)", "relative_intensity": 0, "raman_active": false, "kinetic_energy": "O 85%, V 15%", "motion": "bends V₂O₇ groups"}, {"frequency_cm-1": 317, "symmetry": "Bu (⊥ b)", "relative_intensity": 0, "raman_active": false, "kinetic_energy": "O 86%", "motion": "bends V₂O₇ groups"}, {"frequency_cm-1": 339, "symmetry": "Au (∥ b)", "relative_intensity": 2, "raman_active": false, "kinetic_energy": "O 85%", "motion": "bends V₂O₇ groups"}, {"frequency_cm-1": 342, "symmetry": "Ag", "relative_intensity": null, "raman_active": true, "kinetic_energy": "O 90%", "motion": "bends V₂O₇ groups"}, {"frequency_cm-1": 345, "symmetry": "Bu (⊥ b)", "relative_intensity": 1, "raman_active": false, "kinetic_energy": "O 88%", "motion": "bends V₂O₇ groups"}, {"frequency_cm-1": 345, "symmetry": "Bg", "relative_intensity": null, "raman_active": true, "kinetic_energy": "O 90%", "motion": "bends V₂O₇ groups"}, {"frequency_cm-1": 357, "symmetry": "Ag", "relative_intensity": null, "raman_active": true, "kinetic_energy": "O 92%", "motion": "bends V₂O₇ groups"}, {"frequency_cm-1": 358, "symmetry": "Bg", "relative_intensity": null, "raman_active": true, "kinetic_energy": "O 90%", "motion": "bends V₂O₇ groups"}, {"frequency_cm-1": 368, "symmetry": "Ag", "relative_intensity": null, "raman_active": true, "kinetic_energy": "O 84%, V 16%", "motion": "bends V₂O₇ groups"}, {"frequency_cm-1": 372, "symmetry": "Bg", "relative_intensity": null, "raman_active": true, "kinetic_energy": "O 83%, V 17%", "motion": "bends V₂O₇ groups"}, {"frequency_cm-1": 378, "symmetry": "Bu (⊥ b)", "relative_intensity": 0, "raman_active": false, "kinetic_energy": "O 87%", "motion": "bends V₂O₇ groups"}, {"frequency_cm-1": 379, "symmetry": "Au (∥ b)", "relative_intensity": 3, "raman_active": false, "kinetic_energy": "O 86%", "motion": "bends V₂O₇ groups"}, {"frequency_cm-1": 381, "symmetry": "Ag", "relative_intensity": null, "raman_active": true, "kinetic_energy": "O 86%", "motion": "bends V₂O₇ groups"}, {"frequency_cm-1": 382, "symmetry": "Au (∥ b)", "relative_intensity": 2, "raman_active": false, "kinetic_energy": "O 90%", "motion": "bends V₂O₇ groups"}, {"frequency_cm-1": 384, "symmetry": "Bu (⊥ b)", "relative_intensity": 1, "raman_active": false, "kinetic_energy": "O 88%", "motion": "bends V₂O₇ groups"}, {"frequency_cm-1": 398, "symmetry": "Bg", "relative_intensity": null, "raman_active": true, "kinetic_energy": "O 90%", "motion": "bends V₂O₇ groups"}, {"frequency_cm-1": 407, "symmetry": "Bu (⊥ b)", "relative_intensity": 0, "raman_active": false, "kinetic_energy": "O 88%", "motion": "bends V₂O₇ groups"}, {"frequency_cm-1": 414, "symmetry": "Ag", "relative_intensity": null, "raman_active": true, "kinetic_energy": "O 88%", "motion": "bends V₂O₇ groups"}, {"frequency_cm-1": 416, "symmetry": "Au (∥ b)", "relative_intensity": 6, "raman_active": false, "kinetic_energy": "O 85%", "motion": "bends V₂O₇ groups"}, {"frequency_cm-1": 417, "symmetry": "Bg", "relative_intensity": null, "raman_active": true, "kinetic_energy": "O 90%", "motion": "bends V₂O₇ groups"}, {"frequency_cm-1": 419, "symmetry": "Ag", "relative_intensity": null, "raman_active": true, "kinetic_energy": "O 91%", "motion": "bends V₂O₇ groups"}, {"frequency_cm-1": 429, "symmetry": "Bg", "relative_intensity": null, "raman_active": true, "kinetic_energy": "O 89%", "motion": "bends V₂O₇ groups"}, {"frequency_cm-1": 435, "symmetry": "Au (∥ b)", "relative_intensity": 4, "raman_active": false, "kinetic_energy": "O 83%", "motion": "bends V₂O₇ groups"}, {"frequency_cm-1": 436, "symmetry": "Bu (⊥ b)", "relative_intensity": 4, "raman_active": false, "kinetic_energy": "O 81%", "motion": "bends V₂O₇ groups"}, {"frequency_cm-1": 449, "symmetry": "Ag", "relative_intensity": null, "raman_active": true, "kinetic_energy": "O 80%", "motion": "bends V₂O₇ groups"}, {"frequency_cm-1": 452, "symmetry": "Bg", "relative_intensity": null, "raman_active": true, "kinetic_energy": "O 82%", "motion": "bends V₂O₇ groups"}, {"frequency_cm-1": 456, "symmetry": "Bu (⊥ b)", "relative_intensity": 7, "raman_active": false, "kinetic_energy": "O 84%", "motion": "bends V₂O₇ groups"}, {"frequency_cm-1": 458, "symmetry": "Au (∥ b)", "relative_intensity": 0, "raman_active": false, "kinetic_energy": "O 86%", "motion": "bends V₂O₇ groups"}, {"frequency_cm-1": 643, "symmetry": "Bu (⊥ b)", "relative_intensity": 4, "raman_active": false, "kinetic_energy": "O 67%, V 33%", "motion": "stretches V–O symmetrically"}, {"frequency_cm-1": 647, "symmetry": "Au (∥ b)", "relative_intensity": 5, "raman_active": false, "kinetic_energy": "O 67%, V 33%", "motion": "stretches V–O symmetrically"}, {"frequency_cm-1": 662, "symmetry": "Bg", "relative_intensity": null, "raman_active": true, "kinetic_energy": "O 69%, V 31%", "motion": "stretches V–O symmetrically"}, {"frequency_cm-1": 663, "symmetry": "Ag", "relative_intensity": null, "raman_active": true, "kinetic_energy": "O 69%, V 31%", "motion": "stretches V–O symmetrically"}, {"frequency_cm-1": 689, "symmetry": "Ag", "relative_intensity": null, "raman_active": true, "kinetic_energy": "O 72%, V 28%", "motion": "stretches V–O antisymmetrically"}, {"frequency_cm-1": 699, "symmetry": "Bg", "relative_intensity": null, "raman_active": true, "kinetic_energy": "O 70%, V 29%", "motion": "stretches V–O antisymmetrically"}, {"frequency_cm-1": 707, "symmetry": "Au (∥ b)", "relative_intensity": 75, "raman_active": false, "kinetic_energy": "O 72%, V 28%", "motion": "stretches V–O antisymmetrically"}, {"frequency_cm-1": 744, "symmetry": "Bu (⊥ b)", "relative_intensity": 46, "raman_active": false, "kinetic_energy": "O 70%, V 30%", "motion": "stretches V–O antisymmetrically"}, {"frequency_cm-1": 763, "symmetry": "Au (∥ b)", "relative_intensity": 6, "raman_active": false, "kinetic_energy": "O 68%, V 32%", "motion": "stretches V–O antisymmetrically"}, {"frequency_cm-1": 766, "symmetry": "Bg", "relative_intensity": null, "raman_active": true, "kinetic_energy": "O 66%, V 34%", "motion": "stretches V–O antisymmetrically"}, {"frequency_cm-1": 767, "symmetry": "Ag", "relative_intensity": null, "raman_active": true, "kinetic_energy": "O 66%, V 34%", "motion": "stretches V–O antisymmetrically"}, {"frequency_cm-1": 772, "symmetry": "Bu (⊥ b)", "relative_intensity": 100, "raman_active": false, "kinetic_energy": "O 70%, V 30%", "motion": "stretches V–O antisymmetrically"}, {"frequency_cm-1": 796, "symmetry": "Au (∥ b)", "relative_intensity": 0, "raman_active": false, "kinetic_energy": "O 66%, V 34%", "motion": "stretches V–O antisymmetrically"}, {"frequency_cm-1": 799, "symmetry": "Bu (⊥ b)", "relative_intensity": 55, "raman_active": false, "kinetic_energy": "O 66%, V 34%", "motion": "stretches V–O antisymmetrically"}, {"frequency_cm-1": 815, "symmetry": "Bg", "relative_intensity": null, "raman_active": true, "kinetic_energy": "O 67%, V 33%", "motion": "stretches V–O antisymmetrically"}, {"frequency_cm-1": 818, "symmetry": "Ag", "relative_intensity": null, "raman_active": true, "kinetic_energy": "O 67%, V 33%", "motion": "stretches V–O antisymmetrically"}, {"frequency_cm-1": 854, "symmetry": "Ag", "relative_intensity": null, "raman_active": true, "kinetic_energy": "O 78%, V 22%", "motion": "stretches V–O"}, {"frequency_cm-1": 867, "symmetry": "Bg", "relative_intensity": null, "raman_active": true, "kinetic_energy": "O 88%", "motion": "stretches V–O"}, {"frequency_cm-1": 869, "symmetry": "Au (∥ b)", "relative_intensity": 9, "raman_active": false, "kinetic_energy": "O 87%", "motion": "stretches V–O"}, {"frequency_cm-1": 873, "symmetry": "Bu (⊥ b)", "relative_intensity": 59, "raman_active": false, "kinetic_energy": "O 82%, V 18%", "motion": "stretches V–O"}, {"frequency_cm-1": 877, "symmetry": "Bu (⊥ b)", "relative_intensity": 26, "raman_active": false, "kinetic_energy": "O 87%", "motion": "stretches V–O"}, {"frequency_cm-1": 888, "symmetry": "Au (∥ b)", "relative_intensity": 3, "raman_active": false, "kinetic_energy": "O 86%", "motion": "stretches V–O"}, {"frequency_cm-1": 896, "symmetry": "Ag", "relative_intensity": null, "raman_active": true, "kinetic_energy": "O 83%, V 17%", "motion": "stretches V–O"}, {"frequency_cm-1": 908, "symmetry": "Bg", "relative_intensity": null, "raman_active": true, "kinetic_energy": "O 83%, V 17%", "motion": "stretches V–O"}, {"frequency_cm-1": 911, "symmetry": "Ag", "relative_intensity": null, "raman_active": true, "kinetic_energy": "O 84%, V 15%", "motion": "stretches V–O"}, {"frequency_cm-1": 912, "symmetry": "Bg", "relative_intensity": null, "raman_active": true, "kinetic_energy": "O 78%, V 22%", "motion": "stretches V–O"}, {"frequency_cm-1": 926, "symmetry": "Bu (⊥ b)", "relative_intensity": 15, "raman_active": false, "kinetic_energy": "O 80%, V 20%", "motion": "stretches V–O"}, {"frequency_cm-1": 927, "symmetry": "Au (∥ b)", "relative_intensity": 45, "raman_active": false, "kinetic_energy": "O 71%, V 29%", "motion": "stretches V–O antisymmetrically"}, {"frequency_cm-1": 942, "symmetry": "Au (∥ b)", "relative_intensity": 23, "raman_active": false, "kinetic_energy": "O 76%, V 24%", "motion": "stretches V–O"}, {"frequency_cm-1": 964, "symmetry": "Ag", "relative_intensity": null, "raman_active": true, "kinetic_energy": "O 72%, V 28%", "motion": "stretches V–O"}, {"frequency_cm-1": 976, "symmetry": "Bu (⊥ b)", "relative_intensity": 2, "raman_active": false, "kinetic_energy": "O 70%, V 30%", "motion": "stretches V–O antisymmetrically"}, {"frequency_cm-1": 983, "symmetry": "Bg", "relative_intensity": null, "raman_active": true, "kinetic_energy": "O 71%, V 29%", "motion": "stretches V–O antisymmetrically"}]}, "ground_state": {"method": "r²SCAN", "program": "dft", "energy_above_hull_meV_per_atom": 0, "magnetic_order": "none"}, "notes_on_the_results": {"notes": ["The Born charges, as means over directions and each element's atoms, are 3.00 for Ba, 2.50 for Zn, 3.52 for V and −1.79 for O. A line's dipole needn't follow from the mean Born charges, since their principal values run from 2.54 to 3.72 for Ba, from 1.96 to 3.14 for Zn and from −3.55 to −0.61 for O.", "The remaining notes are on the crystal's structure and ground state.", "Learned potentials relaxed some other structures of this formula and put them higher, and DFT didn't calculate them, so one may still be lower."]}, "run_times": {"this_property": ["r²SCAN DFPT Γ-point phonons, permittivity and Born charges with their ground state (44 atoms, 18 k-points, further k-points of its own for the field's response): 3.5 min on 16 vCPUs (AMD EPYC)."]}}